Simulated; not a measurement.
{"formula": "Ba2GaF8", "space_group": "P-1", "property": "electric field gradients and quadrupole couplings", "method": {"name": "r²SCAN", "program": "dft", "known_error": "In our tests on 74 crystals, none a known magnet or with a U, 83 quadrupole couplings lay typically 10% from the measured ones, but small ones can be far off, and in four salts with nearly degenerate d orbitals Fe's Mössbauer splittings were mostly 1.6 to 3 times too large."}, "notes": ["The gradients are for atoms at rest. Vzz is the tensor's principal value of largest size. A coupling is the size of eQVzz/h, for the isotope's tabulated quadrupole moment Q (Stone, IAEA, INDC(NDS)-0833, 2021). A site's number counts its element's sites in the structure's order.", "The gradients are those of the magnetic state, whose order, uneven filling of the orbitals or slight distortion can give a site a gradient or an asymmetry that the structure's symmetry forbids. Where it makes a site's atoms differ, the largest is given. An NQR line leaves out the hyperfine field of that order, which would split it.", "The remaining notes are on the crystal's structure and ground state.", "Without a U, r²SCAN can turn an insulating oxide or halide with moments into a metal.", "r²SCAN can give a metal moments that are too large, or that the real one lacks, and can choose the wrong order."], "caution": "Some of these results are doubtful; see the notes after them.", "values": {"sites": {"Ba": {"Vzz_1e21_V_per_m2": -6.06, "asymmetry": 0.64, "isotope": "137Ba", "quadrupole_coupling_size_MHz": 34.6, "highest_NQR_line_MHz": 18.4}, "Ga": {"Vzz_1e21_V_per_m2": 4.18, "asymmetry": 0.45, "Vzz_axis": "at 81° to its shortest bond (to F)", "isotope": "69Ga", "quadrupole_coupling_size_MHz": 17.3, "highest_NQR_line_MHz": 8.93}, "F1": {"Vzz_1e21_V_per_m2": 9.39, "asymmetry": 0.29}, "F2": {"Vzz_1e21_V_per_m2": 8.1, "asymmetry": 0.45}, "F3": {"Vzz_1e21_V_per_m2": 12.8, "asymmetry": 0.15}, "F4": {"Vzz_1e21_V_per_m2": 8.84, "asymmetry": 0.4}}}, "structure": {"cell": {"a": 4.833, "b": 4.963, "c": 7.27, "alpha": 103.61, "beta": 105.49, "gamma": 94.97}, "sites": [["Ba", "2i", 0.294, 0.3308, 0.6906], ["Ga", "1a", 0, 0, 0], ["F", "2i", 0.0111, 0.7954, 0.7416], ["F", "2i", 0.1759, 0.7474, 0.1292], ["F", "2i", 0.3011, 0.7687, 0.5132], ["F", "2i", 0.3586, 0.2233, 0.0447]], "relaxed_in": "r²SCAN", "starting_structure": "a calculated one from the Alexandria database"}, "ground_state": {"method": "r²SCAN", "program": "dft", "energy_above_hull_meV_per_atom": 68, "magnetic_order": "ferromagnetic"}, "notes_on_the_results": {"notes": ["By Löwdin's projections, Ga's p orbital along the axis of Vzz holds 0.37 electrons, and the two across it 0.38 each on average. These counts move charge from anions to cations, so they compare only between sites with like neighbours, and to about 0.03 electron. In our tests an imbalance of under 0.2 electron followed the gradient poorly.", "At Ba, F1, F2, F3 and F4, a coarser mesh of k-points may change the gradient by up to a quarter, or by 0.04 × 10²¹ V/m² where it is small.", "The remaining notes are on the crystal's structure and ground state.", "The ground state's Fermi level lies about 0.2 eV below a gap of about 7.4 eV, with 1 hole between them for every 11 atoms."]}, "run_times": {"this_property": ["r²SCAN single point with electric field gradients, 2 runs (11 atoms, spin-polarised): 72 s (630 k-points) and 2.2 min (1,352 k-points) on 16 vCPUs (AMD EPYC).", "r²SCAN single point (11 atoms, 672 k-points, spin-polarised): 87 s on 16 vCPUs (AMD EPYC).", "Together these used 78 vCPU-minutes."]}}